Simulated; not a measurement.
{"formula": "YbNiC2", "space_group": "Amm2", "property": "magnetic moments under pressure", "method": {"name": "r²SCAN, from cells of slightly less and more volume with the shape and atoms relaxed, at 0 K", "program": "dft", "known_error": "In our tests of r²SCAN on three strongly magnetic metals, the net moment's fall with pressure was within 12% of the measured one in two of them, but three times too small in YFe₂, and in 29 crystals whose d ln m/d ln V was 1 or more, another meta-GGA found no magnetic order in half, and typically differed by a factor of two in the rest."}, "notes": ["The values leave out spin–orbit coupling.", "The remaining notes are on the crystal's structure and ground state.", "r²SCAN binds trivalent Yb too weakly, by about 0.6 eV for each Yb atom beyond its usual error, and divalent YbCl₂ by 0.4, in our tests against measurement. It also puts Yb's filled 4f levels too high, which narrows the gap of a compound of divalent Yb or closes it."], "caution": "The crystal's structure or ground state is in some doubt; see the notes after the results.", "structure": {"cell": {"a": 3.549, "b": 4.493, "c": 5.982}, "sites": [["Yb", "2a", 0, 0, 0], ["Ni", "2b", 0.5, 0, 0.3834], ["C", "4e", 0.5, 0.1499, 0.6942]], "relaxed_in": "r²SCAN", "starting_structure": "a calculated one from the Materials Project"}, "values": {"log_moment_slope_with_log_volume": -0.91, "hydrostatic_bulk_modulus_GPa": 130}, "ground_state": {"method": "r²SCAN", "program": "dft", "energy_above_hull_meV_per_atom": 0, "magnetic_order": "ferromagnetic", "kind_of_order_is_decided_in_this_method": false}, "notes_on_the_results": {"notes": ["With 2% less and more volume (steps of 0.02 in ln V), and the shape and atoms relaxed, in the same magnetic order, the pressure changes by +2.72 and −2.49 GPa, which is a bulk modulus of 130 GPa. Each 1% of volume changes a by 0.59%, b by 0.18% and c by 0.23%.", "The integral of the spin density's size, which is 0.10 μB per atom, changes by +1.78% when squeezed and by −1.85% when stretched, so d ln m/d ln V is −0.91. The net moment changes by +0.007 and −0.008 μB per formula unit.", "The remaining notes are on the crystal's structure and ground state.", "The magnetic order is undecided, since the lowest states are too close to rank with confidence. DFT often gives a metal weak moments that the real one lacks, so this one's may not be real.", "Spin–orbit coupling takes the ground state's density of states at the Fermi level from 1.19 to 1.49 per eV per atom. So large a change may come from a sharp peak, and is then unreliable.", "Spin–orbit coupling takes the ground state's largest spin moment from 0.33 to 0.22 μB."]}, "run_times": {"this_property": ["r²SCAN relaxation in a fixed cell, 6 runs (4 atoms, 4,500 k-points, spin-polarised): from 1.9 min (1 step) to 7.1 min (6 steps) on 16 vCPUs (AMD EPYC), summing to 23 min."]}}